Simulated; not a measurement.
{"formula": "AuSiAs", "space_group": "C2", "property": "Mössbauer parameters", "of": {"nucleus": "197Au"}, "method": {"name": "r²SCAN", "program": "dft", "known_error": "Those of linear gold(I) were 11 to 38% too small, and those of square-planar gold(III) up to 1.9 mm/s off, most of all where the measured one is near zero."}, "notes": ["Spin–orbit coupling is left out, which can move the gradients at and beside Au. In our tests it moved some heavy elements' by next to nothing, and Bi's in Bi₂Se₃ by over half.", "The line was fitted to shifts from −1.47 to +2.45 mm/s, so one outside that range may be further off."], "caution": "The crystal's structure or ground state is in some doubt; see the notes after the results.", "structure": {"cell": {"a": 7.409, "b": 6.152, "c": 6.238, "beta": 119.1}, "sites": [["Au", "4c", 0.2497, 0, 0.2624], ["Si", "4c", 0.1812, 0.8664, 0.5776], ["As", "4c", 0.1881, 0.618, 0.0882]], "relaxed_in": "r²SCAN", "starting_structure": "a guess, made by putting other elements into another crystal's structure, and relaxing or resizing it with learned potentials"}, "values": {"sites": {"Au": {"isomer_shift_mm_per_s": null, "quadrupole_splitting_mm_per_s": 5.18, "Vzz_1e21_V_per_m2": 48.6, "asymmetry": 0.15, "Vzz_axis": "at 89° to its shortest bond (to Si)"}}}, "ground_state": {"method": "r²SCAN", "program": "dft", "energy_above_hull_meV_per_atom": 46, "magnetic_order": "none"}, "notes_on_the_results": {"notes": ["The parameters are for atoms at rest. Velocities are for the γ ray of 77.3 keV. The splitting has the sign of eQVzz, for the ground level's tabulated quadrupole moment Q of +547 mb (Stone, IAEA, INDC(NDS)-0833, 2021).", "At Au the isomer shift comes out as +4.35 mm/s.", "By Löwdin's projections in the DFT code, Au's d orbitals hold 9.52 electrons, and dxy + dx²−y² − (dxz + dyz)/2 − dz² is −0.28, with z along the axis of Vzz. These counts move charge from anions to cations, so they compare only between sites with like neighbours, and to about 0.03 electron. A positive imbalance makes Vzz more positive, but uneven p orbitals, which aren't counted, often outweigh it.", "The isomer shift is against a source in Pt, from the density at the nucleus by a straight line that is fitted to the measured shifts of 12 sites. It misses those by nearly a fifth of their range, so the shift isn't given as a value.", "The remaining notes are on the crystal's structure and ground state.", "The crystal lies 46 meV per atom above another structure of this formula, one from our own calculations in space group Cc.", "At its size, the gap in r²SCAN is typically 20 to 40% too narrow, by our tests, and can be under half the real one."]}, "run_times": {"this_property": ["r²SCAN single point with electric field gradients (6 atoms, 300 k-points): 28 s on 4 vCPUs (Intel Xeon).", "r²SCAN single point (6 atoms, 300 k-points): 18 s on 4 vCPUs (AMD EPYC).", "Together these used 3.1 vCPU-minutes."]}}